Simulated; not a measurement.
{"formula": "MnCo3", "space_group": "Fm-3m", "property": "plasma frequency and Fermi velocity", "method": {"name": "r²SCAN", "program": "The DFT code and BoltzTraP2 26.3.1", "known_error": "In our tests on 28 metals, its plasma frequencies missed the measured ones by 13% in the median and were mostly too high, most of all in the magnets Fe and FeSn, at 1.7 and 2.6 times the measured."}, "notes": ["BoltzTraP2 interpolated the bands from 145 irreducible k-points. The sums over the Fermi surface are at 300 K, without spin–orbit coupling. The plasma frequency is Drude's, unscreened. All electrons are taken to have one mean free path λ, which isn't calculated. Correlations that make electrons heavier are left out.", "These are the figures of the magnetic order that is given, and can change much with that order.", "The remaining notes are on the crystal's structure and ground state.", "r²SCAN puts the magnetic metals Cr, Fe and Co too low in energy beside many of their compounds, so one that has been made can seem unstable, most of all where that element is among its competing phases.", "r²SCAN can give a metal moments that are too large, or that the real one lacks, and can choose the wrong order."], "values": {"plasma_frequency_eV": 6.16, "rms_fermi_velocity_1e5_m_per_s": 4.98, "resistivity_times_mean_free_path_1e-16_ohm_m2": 8.37, "spin_polarisation_of_current_percent": 67}, "structure": {"cell": {"a": 5.69}, "sites": [["Mn", "4a", 0, 0, 0], ["Co", "4b", 0.5, 0.5, 0.5], ["Co", "8c", 0.25, 0.25, 0.25]], "relaxed_in": "r²SCAN", "starting_structure": "a calculated one from the Alexandria database"}, "ground_state": {"method": "r²SCAN", "program": "dft", "energy_above_hull_meV_per_atom": 18, "magnetic_order": "ferromagnetic"}, "notes_on_the_results": {"notes": ["The mean plasma frequency is 5.62 eV for the majority spin and 2.52 eV for the minority spin, which add in squares. In these sums the two spins have 0.15 and 0.52 states per eV and atom, with root-mean-square velocities of 9.64 and 2.31 × 10⁵ m/s. With one relaxation time, the current's spin polarisation is 67%, in favour of the majority spin."]}, "run_times": {"this_property": ["r²SCAN single point with band energies, 3 runs (4 atoms, 17×17×17 k-mesh, spin-polarised): from 27 s (bands at 72 k-points) to 42 s (bands at 320 k-points) on 4 vCPUs (Intel Xeon), summing to 1.7 min.", "BoltzTraP2, band interpolation and Boltzmann transport, 2 runs (4 atoms, 7 bands): 26 s (72 irreducible k-points) and 27 s (145 irreducible k-points) on 4 vCPUs (Intel Xeon).", "Together these used 10 vCPU-minutes."]}}